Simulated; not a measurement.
{"formula": "BaMg2In2", "space_group": "I4/mmm", "property": "optical response and colour of a metal", "method": {"name": "r²SCAN", "program": "dft", "known_error": "In our tests on 21 metals, its reflectance near 633 nm missed the measured one by 4 percentage points in the median, but by 19 to 28 in copper, TiN and AuAl₂, and in an earlier test by 38 in VN."}, "notes": ["The spectrum is that of independent particles, without local fields or spin–orbit coupling. The free electrons' damping isn't calculated, but taken as 0.1 eV. The transitions between bands are smeared by 0.1 eV, and their lifetimes, which would smooth peaks and dips, are left out.", "A reflectance is a flat surface's at normal incidence, and the colour is that of its mirror reflection in daylight. They and ε are means over polarisations. The film is free-standing and has that mean ε, and the sunlight is AM1.5G. The sphere is far smaller than the wavelength, and a value for a range is a mean over photon energy. The dip is the lowest clear local minimum from 390 to 750 nm, and its place is only rough.", "The lowest plasmon is taken as the first energy at which ε₁ rises through zero with an ε₂ under 2, or under 5 if that zero is sharp. The strongest peak of energy loss can lie far higher. Over 8 eV ε₁ often grazes zero, so the plasmon can be many eV wide, and another zero could have counted. Its energy hasn't been tested against measurement."], "values": {"unscreened_plasma_energy_of_free_electrons_eV": 4.59, "least_unscreened_plasma_energy_over_polarisations_eV": 4.24, "polarisation_of_plasmon_and_onset": "along c", "lowest_plasmon_eV": 10.26, "interband_onset_eV": null, "reflectance_percent": {"450 nm": 43, "550 nm": 57, "633 nm": 61, "650 nm": 61}, "permittivity_at_633_nm": {"ε1": -6.7, "ε2": 20}, "dip_in_reflectance": {"wavelength_nm": 440, "reflectance_percent": 41}, "interband_ε2": {"0.5 eV": 27, "0.75 eV": 17, "1 eV": 15, "1.25 eV": 16, "1.5 eV": 18, "2 eV": 18, "3 eV": 12, "5 eV": 3.7}, "plasmonic_quality_−ε1/ε2_at_633_nm": 0.34, "colour_CIELAB": {"L*": 80, "a*": -1, "b*": 12, "C*": 12}, "sunlight_absorbed_by_an_opaque_piece_percent": 43, "daylight_through_a_10_nm_film_percent": 30, "width_of_hyperbolic_range_eV": 0.0, "absorption_of_a_small_sphere_in_water_um2_per_um3": {"400 to 700 nm": 20, "700 to 1350 nm": 6.7}, "mean_interband_ε2_from_800_to_2500_nm": 17}, "structure": {"cell": {"a": 4.907, "c": 12.418}, "sites": [["Ba", "2a", 0, 0, 0], ["Mg", "4d", 0, 0.5, 0.25], ["In", "4e", 0, 0, 0.384]], "relaxed_in": "r²SCAN", "starting_structure": "a calculated one from the Materials Project"}, "ground_state": {"method": "r²SCAN", "program": "dft", "energy_above_hull_meV_per_atom": 0, "magnetic_order": "none"}, "notes_on_the_results": {"notes": ["The free electrons' plasma energy is 4.59 eV (4.2 across c and 5.2 along c). The plasmon is given for light polarised along c, where the crystal conducts best. That polarisation's ε₁ first rises through zero at 1.38 eV, but with an ε₂ of 18 that is too damped to count as a plasmon. The lowest zero that is sharp, or has little loss, is the plasmon at 10.26 eV.", "Up to 8 eV, the mean ε₂ of the transitions between bands has local peaks of 24 at 1.7 eV and 14 at 3.2 eV. For light polarised along c, the ε₂ of the transitions between bands is already over 1 at 0.3 eV, the lowest energy that is looked at, so no onset is given. A clear window, in which it stays under 1 just above the plasmon, is looked for only where the plasmon lies under 5 eV.", "At 633 nm, depending on the polarisation, it reflects 60% across c and 63% along c, a contrast of 3 points.", "Between 0.5 and 5 eV, a small sphere of it in water absorbs with its most prominent peak at 2.69 eV, where its cross-section for each volume is 32 μm² per μm³ and ε is −1.4 + 8.2i for the polarisation that absorbs most. By 5 eV that cross-section has risen further, to 143. The sphere's plasmon needs ε₁ near −3.5 and a small ε₂.", "From 1.11 eV to 1.38 eV, ε₁ is negative for one polarisation and positive for another, and that is the widest of several such stretches. But to count as hyperbolic it has to be larger in size than ε₂ in both, and no such range is 0.05 eV wide. Within that stretch it comes nearest at 1.32 eV, where ε is 1.7 + 17i across c and −1.8 + 16i along c."]}, "run_times": {"this_property": ["r²SCAN single point with independent-particle optics (5 atoms, 400 k-points, 46 empty bands, k·p interpolation between the k-points): 10 min on 4 vCPUs (Intel Xeon)."]}}